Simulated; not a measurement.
{"formula": "CaSe2O5", "space_group": "C2/c", "property": "phonon spectrum", "method": {"name": "harmonic phonons by finite displacements in r²SCAN", "program": "Our DFT code for the forces and phonopy 4.13 for the dynamical matrices, with our own scripts for the force constants, their interpolation and the sums", "known_error": "In our tests of r²SCAN, 11 of 136 crystals with a measured structure had an imaginary mode, and in 7 crystals whose lowest mode was at 20i to 73i cm⁻¹, VASP's lay within 9 cm⁻¹ of it. Those tests had phonopy's usual interpolation, and not this one, which hasn't been tested against measurement. It's least sure for the softest sound waves, which it can make too stiff or too soft, above all in layers, chains or molecules."}, "notes": ["The force constants are from frozen waves at 6 distinct wavevectors, on a superlattice that is at least 12 Å across.", "The LO–TO splitting is from Born charges and ε∞ found by perturbation theory in our DFT code with r²SCAN.", "The optical frequencies at Γ are without the shift of the longitudinal modes.", "The zone's boundary is listed only where a wave doubles the cell.", "A negative frequency is an imaginary one.", "Wavevectors q are in the reciprocal axes of the conventional cell. After ≡ comes the shortest equivalent one.", "The remaining notes are on the crystal's structure and ground state.", "The gap in r²SCAN is typically 20 to 30% too narrow, by our tests."], "caution": "Some of these results are doubtful; see the notes after them.", "values": {"has_imaginary_modes": true, "most_imaginary_frequency_cm-1": -60, "most_imaginary_at": "q = (1, 0, 0) ≡ (0, 1, 0)", "highest_frequency_cm-1": 931, "optical_frequencies_at_gamma_cm-1": [-59, -47, 53, 78, 80, 82, 88, 115, 123, 126, 135, 138, 145, 188, 205, 220, 233, 235, 239, 252, 253, 258, 276, 289, 292, 334, 343, 366, 372, 415, 422, 425, 434, 437, 461, 538, 563, 787, 789, 806, 815, 864, 865, 885, 887], "highest_longitudinal_frequency_at_gamma_cm-1": 931, "frequencies_at_zone_boundary_cm-1": {"q = (1, 0, 0) ≡ (0, 1, 0)": [-60, -40, 44, 44, 58, 72, 82, 90, 101, 121, 125, 131, 156, 167, 169, 174, 179, 191, 194, 228, 235, 242, 250, 252, 257, 259, 273, 279, 334, 339, 360, 382, 426, 429, 437, 442, 444, 455, 543, 578, 791, 791, 828, 862, 862, 867, 868, 930], "q = (1/2, 1/2, 1/2)": [-43, -38, 55, 60, 66, 75, 78, 85, 97, 102, 118, 122, 132, 133, 165, 176, 186, 195, 200, 213, 238, 239, 251, 252, 266, 266, 272, 291, 339, 364, 367, 371, 418, 427, 431, 436, 445, 457, 560, 608, 794, 796, 814, 828, 864, 876, 881, 885], "q = (1, 0, 1/2)": [-42, -42, 37, 37, 81, 81, 94, 94, 108, 108, 128, 128, 143, 143, 176, 176, 199, 199, 211, 211, 225, 225, 245, 245, 256, 256, 302, 302, 332, 332, 376, 376, 422, 422, 435, 435, 450, 450, 573, 573, 792, 792, 832, 832, 864, 864, 891, 891], "q = (0, 0, 1/2)": [-34, -34, 31, 31, 58, 58, 69, 69, 88, 88, 112, 112, 138, 138, 142, 142, 185, 185, 233, 233, 242, 242, 249, 249, 280, 280, 292, 292, 339, 339, 372, 372, 427, 427, 436, 436, 448, 448, 560, 560, 790, 790, 813, 813, 873, 873, 882, 882], "q = (1/2, 1/2, 0)": [-24, -22, 39, 55, 60, 71, 80, 87, 101, 108, 115, 121, 130, 145, 161, 168, 181, 191, 211, 213, 234, 239, 248, 260, 266, 271, 286, 287, 343, 358, 365, 368, 424, 428, 431, 433, 443, 452, 566, 597, 787, 808, 808, 838, 865, 870, 895, 900]}, "dispersion_cm-1": {"(ζ, 0, 0)": {"ζ = 0": [-47, -46, 0, 0, 0, 53, 79, 80, 82, 88, 115, 123, 126, 137, 137, 145, 188, 205, 223, 233, 235, 243, 252, 253, 270, 276, 289, 292, 343, 357, 366, 372, 421, 422, 425, 434, 437, 461, 563, 631, 789, 806, 815, 825, 865, 879, 885, 887], "ζ = 1/2*": [-24, -23, 41, 66, 69, 77, 85, 89, 101, 105, 113, 124, 131, 146, 149, 155, 181, 183, 215, 219, 236, 245, 249, 261, 264, 266, 283, 291, 349, 353, 364, 368, 426, 428, 429, 434, 441, 453, 563, 607, 788, 800, 815, 840, 865, 875, 878, 906], "ζ = 1": [-60, -40, 44, 44, 58, 72, 82, 90, 101, 121, 125, 131, 156, 167, 169, 174, 179, 191, 194, 228, 235, 242, 250, 252, 257, 259, 273, 279, 334, 339, 360, 382, 426, 429, 437, 442, 444, 455, 543, 578, 791, 791, 828, 862, 862, 867, 868, 930]}, "(0, ζ, 0)": {"ζ = 0": [-59, -47, 0, 0, 0, 53, 78, 82, 83, 88, 115, 126, 130, 135, 137, 145, 189, 205, 220, 233, 235, 239, 252, 258, 263, 276, 292, 322, 334, 343, 366, 372, 415, 422, 434, 437, 441, 462, 538, 563, 787, 806, 815, 838, 864, 865, 887, 931], "ζ = 1/2*": [-59, -40, 27, 41, 55, 62, 82, 85, 101, 102, 116, 125, 130, 144, 154, 157, 187, 206, 212, 221, 235, 244, 245, 261, 262, 274, 277, 302, 334, 340, 363, 378, 421, 428, 433, 437, 445, 459, 545, 567, 787, 800, 823, 845, 863, 866, 882, 931], "ζ = 1": [-60, -40, 44, 44, 58, 72, 82, 90, 101, 121, 125, 131, 156, 167, 169, 174, 179, 191, 194, 228, 235, 242, 250, 252, 257, 259, 273, 279, 334, 339, 360, 382, 426, 429, 437, 442, 444, 455, 543, 578, 791, 791, 828, 862, 862, 867, 868, 930]}, "(0, 0, ζ)": {"ζ = 0": [-54, -47, 0, 0, 0, 53, 79, 80, 82, 88, 115, 123, 126, 137, 145, 150, 188, 205, 224, 233, 235, 244, 252, 253, 263, 276, 289, 292, 343, 344, 366, 372, 422, 425, 434, 437, 458, 461, 539, 563, 789, 802, 806, 815, 865, 877, 885, 887], "ζ = 1/4*": [-45, -40, 17, 27, 44, 48, 73, 76, 83, 102, 113, 117, 126, 139, 140, 146, 180, 200, 226, 237, 240, 245, 246, 251, 268, 280, 292, 292, 340, 343, 368, 373, 424, 426, 432, 440, 452, 456, 547, 563, 788, 798, 809, 816, 868, 876, 884, 885], "ζ = 1/2": [-34, -34, 31, 31, 58, 58, 69, 69, 88, 88, 112, 112, 138, 138, 142, 142, 185, 185, 233, 233, 242, 242, 249, 249, 280, 280, 292, 292, 339, 339, 372, 372, 427, 427, 436, 436, 448, 448, 560, 560, 790, 790, 813, 813, 873, 873, 882, 882]}}, "density_of_states": {"bin_width_cm-1": 50, "percent_of_modes": [3, 11, 11, 7, 11, 10, 3, 5, 10, 2, 0, 3, 1, 0, 0, 3, 5, 8, 1], "percent_imaginary": 4.2}, "mean_frequency_cm-1": null, "zero_point_energy_meV_per_atom": null, "vibrational_entropy_J_per_K_mol_atoms": null, "isochoric_heat_capacity_J_per_K_mol_atoms": null}, "structure": {"cell": {"a": 8.185, "b": 11.623, "c": 6.174, "beta": 119.59}, "sites": [["Ca", "4e", 0, 0.0857, 0.25], ["Se", "8f", 0.1419, 0.3595, 0.1197], ["O", "4e", 0, 0.4172, 0.25], ["O", "8f", 0.1644, 0.0657, 0.6886], ["O", "8f", 0.1906, 0.2258, 0.2251]], "relaxed_in": "r²SCAN", "starting_structure": "a calculated one from the Open Quantum Materials Database"}, "ground_state": {"method": "r²SCAN", "program": "our DFT code", "energy_above_hull_meV_per_atom": 14, "magnetic_order": "none"}, "notes_on_the_results": {"notes": ["For the interpolation, each force constant, apart from the dipoles' part, which is summed by Ewald's method, is shared among its pair's periodic images, with weights that fall as the seventh power of their distance, and the shares are then adjusted to meet Born and Huang's conditions of rotational invariance and zero stress. That leaves the modes at the superlattice's own wavevectors as they were calculated.", "There are imaginary modes at 6 of the 6 wavevectors that were calculated. The lowest calculated mode is 60i cm⁻¹ at the zone-boundary point q = (1, 0, 0) ≡ (0, 1, 0). It has 81% of its kinetic energy on O and 11% on Ca. O moves furthest. So the crystal would distort at 0 K, unless zero-point motion prevents it. Heat can make such a structure stable, which harmonic phonons can't show.", "The sums over the modes don't count as values, since they need every mode to be real. With every imaginary mode, which is 4.2% of all, taken as a real one of the same size, the sums over the zone give a mean frequency of 341 cm⁻¹, a zero-point energy of 63.3 meV per atom, and at 298 K an entropy of 24.8 and a heat capacity of 19.3 J/(K·mol of atoms). The lowest gap in the spectrum runs from 322 to 331 cm⁻¹.", "The dispersion's lines are in the reciprocal axes of the conventional cell, and run from Γ up to the wave that doubles the primitive cell. A point with * is interpolated, which is least sure for the lowest branches, and can make a real mode imaginary, or an imaginary one real. At ζ = 0 the longitudinal modes have their shift for that direction.", "The remaining notes are on the crystal's structure and ground state.", "The crystal lies 14 meV per atom above another structure of this formula, a measured one (COD 2106897) in space group Pbca."]}, "run_times": {"this_property": ["Our DFT code, r²SCAN single point, 27 runs (16 atoms, 48 k-points): 15 to 19 s each on 4 vCPUs (AMD EPYC), summing to 8.0 min.", "Our DFT code, r²SCAN single point, 85 runs (32 atoms, 24 k-points): 7 to 30 s each on 16 vCPUs, summing to 20 min.", "Our DFT code, r²SCAN DFPT permittivity and Born charges with their ground state (16 atoms, 45 k-points, further k-points of its own for the field's response): 11 s on 16 vCPUs (AMD EPYC).", "phonopy, phonon spectrum and thermal properties from given force constants (16 atoms): 5 s on 4 vCPUs (AMD EPYC).", "phonopy, phonon spectrum and thermal properties from given force constants (16 atoms): 50 s on 1 vCPU (Intel Xeon).", "phonopy, phonon density of states from given force constants (16 atoms): 16 s on 1 vCPU (Intel Xeon).", "phonopy, phonon dispersion from given force constants (16 atoms): 1 s on 1 vCPU (Intel Xeon).", "Together these used 5.9 vCPU-hours."]}}